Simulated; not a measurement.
{"formula": "Ag10Ge4O13", "space_group": "P-1", "property": "refractive index and optical absorption", "method": {"name": "r²SCAN by independent particles, moved to HSE06's gap, without excitons, local fields, phonons or spin–orbit coupling", "program": "dft", "known_error": "In our tests on 54 crystals with direct gaps over 1.2 eV, it missed the refractive index measured below the gap by 3% on average, while Abbe numbers were about a quarter too high, and absorption near the edge was often only half the measured."}, "notes": ["The onsets share the error of HSE06's gap. In our tests on 80 compounds of Cu or Ag, HSE06 missed the measured gap by 0.35 eV on average, and was usually too narrow.", "The remaining notes are on the crystal's structure and ground state.", "r²SCAN puts Cu's and Ag's filled d levels too high, so such a compound's gap is typically 0.8 to 1.5 eV too narrow, and can close."], "caution": "Some of these results are doubtful; see the notes after them.", "values": {"refractive_index_at_long_wavelengths": 2.22, "electronic_permittivity": 4.91, "refractive_index_at_589_nm": 2.39, "refractive_index_at_589_nm_by_polarisation": {"at 9° from a": 2.36, "at 6° from b": 2.39, "nearly perpendicular to the ab plane": 2.41}, "birefringence_at_long_wavelengths": 0.037, "birefringence_at_589_nm": 0.044, "abbe_number": null, "onset_of_direct_absorption_at_1_per_μm_eV": 1.63, "onset_above_band_gap_eV": 0.45, "onset_of_direct_absorption_at_10_per_μm_eV": 2.97, "direct_absorption_at_589_nm_per_μm": 4.3, "efficiency_of_an_ideal_solar_cell_0.5_μm_thick_by_direct_absorption_percent": 21.3}, "structure": {"cell": {"a": 8.205, "b": 9.31, "c": 11.543, "alpha": 111.75, "beta": 97.93, "gamma": 102.54}, "sites": [["Ag", "2i", 0.0069, 0.1947, 0.0745], ["Ag", "2i", 0.1257, 0.5988, 0.1309], ["Ag", "2i", 0.1549, 0.4006, 0.4284], ["Ag", "2i", 0.1782, 0.7094, 0.4146], ["Ag", "2i", 0.2189, 0.1582, 0.56], ["Ag", "2i", 0.299, 0.0715, 0.06], ["Ag", "2i", 0.3221, 0.3658, 0.9308], ["Ag", "2i", 0.388, 0.7723, 0.0418], ["Ag", "2i", 0.4263, 0.2672, 0.407], ["Ag", "2i", 0.4316, 0.8637, 0.3216], ["Ge", "2i", 0.0773, 0.964, 0.2512], ["Ge", "2i", 0.2098, 0.5667, 0.7475], ["Ge", "2i", 0.2604, 0.9077, 0.7306], ["Ge", "2i", 0.4418, 0.509, 0.2515], ["O", "2i", 0.0099, 0.7809, 0.1161], ["O", "2i", 0.1082, 0.3853, 0.6145], ["O", "2i", 0.1066, 0.9995, 0.6902], ["O", "2i", 0.1295, 0.7193, 0.7199], ["O", "2i", 0.1739, 0.5758, 0.8945], ["O", "2i", 0.1813, 0.1302, 0.2222], ["O", "2i", 0.2113, 0.9568, 0.3796], ["O", "2i", 0.262, 0.418, 0.1212], ["O", "2i", 0.3747, 0.8795, 0.6139], ["O", "2i", 0.3848, 0.5571, 0.3983], ["O", "2i", 0.3889, 0.0154, 0.8871], ["O", "2i", 0.4248, 0.3206, 0.7572], ["O", "2i", 0.436, 0.6324, 0.761]], "relaxed_in": "r²SCAN", "starting_structure": "a calculated one from the Materials Cloud three-dimensional crystals database, as copied in the data set Massive Atomic Diversity"}, "ground_state": {"method": "r²SCAN", "program": "dft", "energy_above_hull_meV_per_atom": 22, "magnetic_order": "none"}, "notes_on_the_results": {"notes": ["Every transition is moved up by 0.89 eV, which makes the least direct gap 1.21 eV, as in HSE06. The band gap in HSE06 is 1.18 eV, and without phonons nothing is absorbed between the two.", "The transition across r²SCAN's least direct gap, at Γ, is forbidden or nearly so: its Kane energy 2|p|²/m is under 0.01 eV. No transition at that point up to 3.0 eV higher has a mean Kane energy of 1 eV.", "Direct absorption that is under 1 per μm, but can still matter in a thick piece, begins at the least direct gap of 1.21 eV.", "Some polarisation reaches 1 per μm at 1.56 eV, and at 1.72 eV all of them do, a spread of 0.16 eV. The first polarisation lies perpendicular to the bc plane and the last at 24° from c, 86° apart.", "Up to 8 eV, the mean ε₂, smoothed by 0.1 eV, has a peak of 3.5 at 6.3 eV.", "Light of 589 nm lies above the direct gap, so the index there is the real part of a complex one, which we haven't tested and which can change fast with the wavelength. The mean index doesn't rise from 656 nm to 486, where it is 2.39 and 2.37, so it has no Abbe number.", "Sunlight (AM1.5G) offers 41.1 mA/cm² above the band gap of 1.18 eV, of which a film 500 nm thick on a mirror, with no reflection at its front, absorbs 26.6. With only the radiative loss of a perfect absorber with that gap, a film's efficiency would be 21.3%. That is as uncertain as the absorption near the edge.", "The shift exceeds the gap that it corrects, so the strength of the absorption near the edge is uncertain."]}, "run_times": {"this_property": ["HSE06 single point with band energies (54 atoms, 12 k-points, bands at 7 k-points): 87 s on 32 vCPUs (AMD EPYC).", "r²SCAN single point with independent-particle optics (54 atoms, 48 k-points, 488 bands, k·p interpolation between the k-points): 3.9 min on 16 vCPUs (AMD EPYC).", "r²SCAN single point with independent-particle optics (54 atoms, 48 k-points, 1 k-point for the optics, 62 empty bands): 86 s on 16 vCPUs (AMD EPYC).", "Together these used 2.2 vCPU-hours."]}}